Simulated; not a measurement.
{"formula": "Ca2Cu3GaAl4", "space_group": "P-4m2", "property": "electric field gradients and quadrupole couplings", "method": {"name": "r²SCAN", "program": "dft", "known_error": "In our tests on 74 crystals, 83 quadrupole couplings of various elements lay typically 10% from the measured ones, and within 25% four times in five, though small ones can be far off."}, "notes": ["The gradients are for atoms at rest. Vzz is the tensor's principal value of largest size. A coupling is the size of eQVzz/h, for the isotope's tabulated quadrupole moment Q (Stone, IAEA, INDC(NDS)-0833, 2021). A site's number counts its element's sites in the structure's order."], "caution": "Some of these results are doubtful; see the notes after them.", "values": {"sites": {"Ca": {"Vzz_1e21_V_per_m2": 1.31, "asymmetry": 0.46, "isotope": "43Ca", "quadrupole_coupling_size_MHz": 1.29, "highest_NQR_line_MHz": 0.27}, "Cu1": {"Vzz_1e21_V_per_m2": -1.23, "asymmetry": 0.0, "Vzz_axis": "along c", "isotope": "63Cu", "quadrupole_coupling_size_MHz": 6.57, "highest_NQR_line_MHz": 3.28}, "Cu2": {"Vzz_1e21_V_per_m2": -0.22, "asymmetry": 0.03, "Vzz_axis": "at right angles to c", "isotope": "63Cu", "quadrupole_coupling_size_MHz": 1.19, "highest_NQR_line_MHz": 0.596}, "Ga": {"Vzz_1e21_V_per_m2": -3.67, "asymmetry": 0.0, "isotope": "69Ga", "quadrupole_coupling_size_MHz": 15.2, "highest_NQR_line_MHz": 7.6}, "Al1": {"Vzz_1e21_V_per_m2": null}, "Al2": {"Vzz_1e21_V_per_m2": null}, "Al3": {"Vzz_1e21_V_per_m2": -0.5, "asymmetry": 0.18, "isotope": "27Al", "quadrupole_coupling_size_MHz": 1.78, "highest_NQR_line_MHz": 0.531}}}, "structure": {"cell": {"a": 4.162, "c": 10.499}, "sites": [["Ca", "2g", 0, 0.5, 0.2525], ["Cu", "1a", 0, 0, 0], ["Cu", "2g", 0, 0.5, 0.6293], ["Ga", "1b", 0.5, 0.5, 0], ["Al", "1c", 0.5, 0.5, 0.5], ["Al", "1d", 0, 0, 0.5], ["Al", "2g", 0, 0.5, 0.8604]], "relaxed_in": "r²SCAN", "starting_structure": "a calculated one from the Alexandria database"}, "ground_state": {"method": "r²SCAN", "program": "dft", "energy_above_hull_meV_per_atom": 79, "magnetic_order": "none"}, "notes_on_the_results": {"notes": ["In 10²¹ V/m², Vzz comes out as −0.15 (asymmetry 0.00) at Al1 and −0.07 (asymmetry 0.00) at Al2. That isn't given as a value, since it changes much with the k-points.", "At Cu2, a coarser mesh of k-points changes the gradient by 11%.", "By Löwdin's projections, Cu1's d orbitals hold 9.72 electrons, and dxy + dx²−y² − (dxz + dyz)/2 − dz² is +0.01, with z along the axis of Vzz; Cu2's d orbitals hold 9.71 electrons, and dxy + dx²−y² − (dxz + dyz)/2 − dz² is 0.00, with z along the axis of Vzz. These counts move charge from anions to cations, so they compare only between sites with like neighbours, and to about 0.03 electron. A positive imbalance makes Vzz more positive, but uneven p orbitals, which aren't counted, often outweigh it.", "At Ca, Ga and Al3, a coarser mesh of k-points may change the gradient by up to a quarter, or by 0.04 × 10²¹ V/m² where it is small."]}, "run_times": {"this_property": ["r²SCAN single point with electric field gradients (10 atoms, 2,250 k-points): 29 s on 16 vCPUs (AMD EPYC).", "r²SCAN single point with electric field gradients (10 atoms, 968 k-points): 54 s on 4 vCPUs (Intel Xeon).", "r²SCAN single point (10 atoms, 486 k-points): 32 s on 4 vCPUs (AMD EPYC).", "Together these used 13 vCPU-minutes."]}}